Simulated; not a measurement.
{"formula": "Ba2Ga3Sn", "space_group": "Fmmm", "property": "plasma frequency and Fermi velocity", "method": {"name": "r²SCAN", "program": "The DFT code and BoltzTraP2 26.3.1", "known_error": "In our tests on 28 metals, its plasma frequencies missed the measured ones by 13% in the median and were mostly too high, most of all in the magnets Fe and FeSn, at 1.7 and 2.6 times the measured."}, "notes": ["BoltzTraP2 interpolated the bands from 1815 irreducible k-points. The sums over the Fermi surface are at 300 K, without spin–orbit coupling. The plasma frequency is Drude's, unscreened. All electrons are taken to have one mean free path λ, which isn't calculated. Correlations that make electrons heavier are left out."], "values": {"plasma_frequency_eV": 1.56, "rms_fermi_velocity_1e5_m_per_s": 3.16, "resistivity_times_mean_free_path_1e-16_ohm_m2": 69.2, "lowest_plasma_frequency_eV": 1.22, "highest_plasma_frequency_eV": 1.74, "resistivity_times_mean_free_path_along_best_axis_1e-16_ohm_m2": 56.8, "resistivity_times_mean_free_path_along_worst_axis_1e-16_ohm_m2": 113}, "structure": {"cell": {"a": 9.021, "b": 10.358, "c": 15.627}, "sites": [["Ba", "8f", 0.25, 0.25, 0.25], ["Ba", "8h", 0, 0.241, 0], ["Ga", "8i", 0, 0, 0.3414], ["Ga", "16n", 0.2388, 0, 0.4204], ["Sn", "8i", 0, 0, 0.168]], "relaxed_in": "r²SCAN", "starting_structure": "a calculated one from the Alexandria database"}, "ground_state": {"method": "r²SCAN", "program": "dft", "energy_above_hull_meV_per_atom": 0, "magnetic_order": "none"}, "notes_on_the_results": {"notes": ["The plasma frequency is 1.74 eV along a, 1.69 along c and 1.22 along b, with a root mean square of 1.56. On their own k-mesh, these sums have 0.29 states per eV and atom at the Fermi level.", "The resistivity times λ is 56.8 × 10⁻¹⁶ Ω m² along c, 59.3 along a and 113 along b, with a harmonic mean of 69.2."]}, "run_times": {"this_property": ["r²SCAN single point with band energies, 9 runs (12 atoms, 147 k-points): from 10 s (bands at 45 k-points) to 2.0 min (bands at 1,815 k-points) on 16 vCPUs (AMD EPYC), summing to 6.7 min.", "BoltzTraP2, band interpolation and Boltzmann transport, 5 runs (12 atoms, 7 bands): from 3 s (45 irreducible k-points) to 24 s (1,815 irreducible k-points) on 4 vCPUs (AMD EPYC), summing to 39 s.", "Together these used 1.8 vCPU-hours."]}}